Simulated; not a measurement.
{"step": "SiH3N(CH3)2* → SiH2N(CH3)2* + H*", "covered_by": "I*, 8 in the cell, or 5.2 a nm²", "face": "NbSi₂(10-12)", "about": "Part of a network of reactions for the thermal atomic layer deposition of NbSi2 on itself. The slab was cut from the crystal at rev-vdW-DF2's lattice (a = 4.810, c = 6.607 Å), and is 7.6 Å thick, with its lowest 52% of atoms held and Si outermost. In rev-vdW-DF2 it had the lowest surface energy, by only 1 to 3%, of 24 endings of 6 low-index faces that aren't polar, each in its smallest cell, at chemical potentials midway between those of the film's equilibria with its two neighbouring solids. In rev-vdW-DF2's tests of this slab with Cl, CO and an adatom, a finer k-mesh than the energies' moved an energy of adsorption by up to 0.006 eV (0.5%), a wider cell (where the site was the same) by 0.01 eV (1.0%), and more held layers by 0.03 eV (2.5%), where the percentages are of those energies' mean size.", "method": "Plane-wave PAW DFT in our DFT code. rev-vdW-DF2 made the structures and vibrations, from starts that learned potentials proposed, and r²SCAN+rVV10, optB88-vdW and RPBE are single points on those structures. optB88-vdW is close kin to rev-vdW-DF2, so their agreement shows little. RPBE has no dispersion, so it binds large fragments too weakly, to the slab and to each other. A star marks what is adsorbed. Energies are electronic, with no zero-point energy unless they say so. PET-MAD ran with D3 dispersion. The slab is Nb27Si60, with its lowest 45 atoms held, in a cell of 1.53 nm² by 27.5 Å, with a dipole correction. Its k-mesh is 2×2 shifted for structures and 3×3 shifted for energies, which are extrapolated from a Gaussian smearing of 0.2 eV. Each energy had a search for lower electronic states. rev-vdW-DF2's also tested for a magnet, and the other methods have spin only where it found one. In a bond or a structure the slab's atoms are marked (s) and the layer's (l), and z is from the slab's highest atom under the layer alone. Atoms count as bonded within 1.22 times the sum of their covalent radii plus 0.1 Å, and hollows of different stacking aren't told apart. Wavenumbers are with the slab held still, so by the reduced mass the stretch of a bond to one of its atoms is too low, by up to about half where that atom is much the lighter. The layer is held still too, so the stretch of a heavy atom's bond to one of its light atoms can be several times too low. The layer's copies are spectators, and whatever the equation names is added to them. Every structure has that same count, which stay whole on the slab but are arranged anew, and its energy is taken against the layer alone, as its own search arranged it, which needn't be the lowest way. What is added can squeeze the spectators into the rest of a small cell, which can cost more than on a wide face at this coverage. Only a metal atom that is added, bare or in a complex, may bond to spectators, and not if one of its ligands is their like. Any other bond to one counts as another species, and so as another step. Whether such a layer would form, or last at a process's temperature, isn't tested here. Each reactant and product is at its lowest found, in a cell of its own with the whole layer. But SiH3N(CH3)2* was sought by landing the free molecule, so a lower form may lie behind a barrier. A path may pass through such a form, and the values still count from the given one.", "the_layer_alone_in_rev-vdW-DF2": {"copies_by_their_bonds": {"I to 1 Nb and 1 Si": 6, "I to 1 Si": 2}}, "search": "The learned potential PET-MAD began 18 scans and 40 guesses with the bonds half made, tried tops in 64 further arrangements of the spectators, and refined the lowest. Another search began from a low pose of SiH3N(CH3)2* that DFT had relaxed, and DFT also tried pulling that apart. DFT tried only the lowest few paths, and a lower one may exist. Moves between sites, of the spectators too, are taken to be faster than the step.", "known_errors": ["Against 15 barriers of small molecules on Ru, Rh, Ir and NiAl, derived from measurements (three are those of functionals that match molecular beams, one of them RPBE), the mean absolute error was 0.41 eV (46% of the mean size) in rev-vdW-DF2, 0.50 (55%) in r²SCAN+rVV10, 0.35 (39%) in optB88-vdW and 0.16 (18%) in RPBE. On average rev-vdW-DF2 put the 7 from the gas 0.56 eV (77%) too low, the 5 splittings on the surface 0.29 eV (31%) too low and the 3 recombinations 0.28 eV (22%) too high. In rev-vdW-DF2, 29 differences between them of over 0.2 eV (0.87 on average) were 58% off, and 86% had the right sign. So rev-vdW-DF2 missed our pass mark (0.2 eV and 25%, with differences under 50% off and 85% right in sign). RPBE met it. Trends between faces are barely tested. No measured case had a halogen, a precursor or a large ligand, or was on Mo or a silicide.", "That check is of clean faces. Among spectators only two values were checked, water's binding among O on Ru and CO's barrier to burning among O on Rh (with 0.44 of a layer, against the measured 0.5), and the mean absolute error was 0.18 eV (20% of the mean size) in rev-vdW-DF2, 0.33 (37%) in r²SCAN+rVV10, 0.18 (21%) in optB88-vdW and 0.27 (30%) in RPBE. These are too few for a pass.", "A lower arrangement may exist. A fragment that is no step's reactant has seldom had such a start.", "Of 161 random states and tops on covered faces, a search twice as long from another seed found one lower by over 0.1 eV for 29 (18%), by 1.12 eV at most, and only a higher one for 25. It found one for 1 of the 2 that had none.", "In 14 random cases with no spin in the narrower cells, VASP's r²SCAN+rVV10 gave the saddles' heights over their two ends within 0.008 eV of this program's on average (1.0% of their mean size), and 0.04 eV at worst."], "outcome": "On the lowest proposed path DFT found no saddle, and its start relaxed straight to the products. The top is no stationary point: DFT relaxed it with its reacting coordinates held where PET-MAD's path was highest, and with springs on any other bond within the adsorbate that was about to part.", "top_above_the_reactants_eV": {"covered": {"r²SCAN+rVV10": 0.2, "optB88-vdW": 0.28, "RPBE": -0.41}, "clean": {"rev-vdW-DF2": 0.06, "r²SCAN+rVV10": 0.06, "optB88-vdW": 0.08, "RPBE": 0.08}}, "top_above_the_free_molecule_eV": {"covered": {"r²SCAN+rVV10": -0.62, "optB88-vdW": -0.51, "RPBE": 0.55, "signs": "differ, but only by RPBE's"}, "clean": {"rev-vdW-DF2": -1.64, "r²SCAN+rVV10": -1.78, "optB88-vdW": -1.45, "RPBE": -0.47}}, "rates": {"about": "By transition-state theory, at kT/h over the highest in free energy of the top and the two sides, with no tunnelling, diffusion or count of equivalent paths. Where two fragments meet, a constant is per site, and is to be multiplied by both coverages. The adsorbate's atoms vibrate harmonically on a rigid slab, with imaginary modes and those under 50 cm⁻¹ raised to that, which understates the entropy of what is loosely bound. They leave out the layer's own vibrations and the entropy of its arrangements. The products apart have no energy here, so no rise to them is counted.", "°C": [200, 300, 400], "forward": {"rev-vdW-DF2_zero_point_change_to_the_top_eV": -0.11, "rev-vdW-DF2_prefactor_over_the_top_at_300_°C_per_s": "7.4e+12", "log10_rate_constant_per_s": {"rev-vdW-DF2": [11.6, 11.9, 12.0], "r²SCAN+rVV10": [11.8, 12.0, 12.2], "optB88-vdW": [11.0, 11.4, 11.6], "RPBE": [13.0, 13.1, 13.1], "range": [2.0, 1.7, 1.5], "range_without_RPBE": [0.8, 0.6, 0.6]}}, "from_the_gas": {"about": "Of an ideal gas that is trapped at every collision, and then either leaves or takes this step, on 15 sites a nm². It assumes a free way to where the path begins, which may be a ready hole in the layer, so the real chance may be orders of magnitude lower.", "collisions_per_site_and_s_at_10_Pa": [9300.0, 8500.0, 7800.0], "log10_chance_per_collision_if_the_way_in_is_free": {"rev-vdW-DF2": [-0.3, -1.0, -1.6], "r²SCAN+rVV10": [-0.1, -0.4, -0.9], "optB88-vdW": [-0.4, -1.1, -1.7], "RPBE": [-16.9, -14.8, -13.2], "range": [16.8, 14.4, 12.3], "range_without_RPBE": [0.3, 0.7, 0.8]}}}, "in_rev-vdW-DF2": {"apart": {"SiH3N(CH3)2*": "N to 1 Si", "H*": "H to 1 Si"}, "along_the_path": {"top": {"eV_against_the_top_on_the_structures_mesh": 0.0, "parting_Si10–H13_Å": 1.77, "bonded": "Si to 1 Nb and 1 Si; H to 1 Si; H to 1 Nb"}, "after": {"eV_against_the_top_on_the_structures_mesh": -0.07, "parting_Si10–H13_Å": 2.39, "bonded": "Si to 1 Nb and 1 Si; H to 1 Si; H to 1 Nb and 1 Si"}}, "at_the_top": {"bonds_to_the_slab_Å": {"Si10–Si(s)": [2.52], "Si10–Nb(s)": [2.58], "H12–Si(s)": [1.57], "H13–Nb(s)": [1.86]}, "own_bonds_Å": {"C1–N5": 1.46, "N5–C6": 1.45, "N5–Si10": 1.71, "Si10–H11": 1.49, "Si10–H12": 1.86, "Si10–H13": 1.77}, "bader_charges_e": {"C1": 0.34, "N5": -1.46, "C6": 0.35, "Si10": 1.93}, "work_function_eV": {"the_layer_alone": 4.75, "with_it": 4.56}, "wavenumbers_cm-1": "40 68 86 109 156 188 201 214 285 357 382 406 475 666 678 760 816 936 992 1055 1079 1126 1174 1280 1395 1416 1420 1431 1443 1466 1577 1703 2129 2881 2891 2926 2940 3016 3030", "to_the_nearest_spectators_Å": ["H8–I(l) 2.96", "H12–I(l) 3.06", "H12–I(l) 3.25"], "structure_Å": "C1 0.00 0.00 4.27; H2 0.68 0.29 5.09; H3 -1.04 0.10 4.64; H4 0.19 -1.06 4.03; N5 0.23 0.84 3.10; C6 0.05 2.26 3.35; H7 0.74 2.61 4.14; H8 0.24 2.83 2.44; H9 -0.98 2.48 3.68; Si10 0.43 0.13 1.56; H11 0.60 -1.33 1.82; H12 -1.38 -0.29 1.42; H13 1.32 1.54 0.96; Nb(s) 0.98 1.03 -0.79; Si(s) -1.38 -0.21 -0.15; I(l) -0.69 5.43 1.37; I(l) -3.71 1.69 1.41; I(l) -3.32 -2.87 1.82"}}, "notes": ["SiH3N(CH3)2* is bound differently on the clean face (N to 1 Si; Si to 2 Nb and 1 Si; H to 1 Nb (×2)), so the two faces' values are of unlike states.", "Where a top lies below the reactants or the products, the barrier is only the rise to the higher of those.", "In RPBE the reactant lies above the free molecule at this structure, so barriers and rates from that state mean little there."], "doubts": ["The barrier to getting through the layer from the gas has no estimate here, and may be what limits this step.", "Some of these results are doubtful; see the notes after them."], "notes_on_the_results": {"doubts": ["In rev-vdW-DF2 1 of 6 starts of SiH3N(CH3)2* didn't stay as they were. The lowest of those became SiH2N(CH3)2* + H*, 0.09 eV above the given state, which may be short-lived.", "In rev-vdW-DF2 2 of 3 starts of SiH3N(CH3)2* on the clean face didn't stay as they were. The lowest of those became SiH2N(CH3)2* + H*, 0.33 eV below the given state, which may be short-lived.", "On PET-MAD 14 of 112 starts of SiH3N(CH3)2* on the clean face broke up, so it may split as it lands. Its state is only the lowest that stayed whole.", "The top, with the layer, moves an atom of the slab by about 0.8 Å, so it doesn't simply lie on the face as that was cut.", "Another path has a saddle in rev-vdW-DF2, at +0.14 eV from this top."]}, "run_times": ["a search for a fragment's layers with the learned potential PET-MAD (103 atoms): 1,825 s on 16 vCPUs (AMD EPYC).", "anneals by molecular dynamics, and relaxations with a learned potential, and not DFT (95 atoms): 102 s on one shared H100.", "relaxations with a learned potential, and not DFT (95 atoms): 1 s on one shared H100.", "rev-vdW-DF2 relaxation of a slab in our DFT code, 5 runs (95 atoms): 90 to 130 s each on 16 vCPUs (AMD EPYC, Intel Xeon).", "rev-vdW-DF2 single point on a slab in our DFT code, with a search for lower electronic states, 4 runs (95 to 108 atoms): 45 to 679 s each on 16 vCPUs (AMD EPYC, Intel Xeon).", "a search for a fragment's poses with the learned potential PET-MAD (100 atoms): 944 s on 16 vCPUs (AMD EPYC).", "a search for a step's saddles with the learned potential PET-MAD, 3 runs (100 to 108 atoms): 520 to 1,675 s each on 16 vCPUs (AMD EPYC, Intel Xeon).", "a search for a fragment's poses among spectators with the learned potential PET-MAD (108 atoms): 1,597 s on 16 vCPUs (Intel Xeon).", "rev-vdW-DF2 search for a saddle and its ends in our DFT code, with the learned potential PET-MAD choosing the steps, 4 runs (108 atoms): 727 to 2,217 s each on 16 vCPUs (AMD EPYC, Intel Xeon).", "r²SCAN+rVV10 single point on a slab in our DFT code, with a search for lower electronic states, 2 runs (95 to 108 atoms): 211 to 319 s each on 16 vCPUs (AMD EPYC, Intel Xeon).", "optB88-vdW single point on a slab in our DFT code, with a search for lower electronic states, 2 runs (95 to 108 atoms): 77 to 105 s each on 16 vCPUs (AMD EPYC, Intel Xeon).", "RPBE single point on a slab in our DFT code, with a search for lower electronic states, 2 runs (95 to 108 atoms): 83 to 89 s each on 16 vCPUs (Intel Xeon).", "rev-vdW-DF2 relaxation of a held top in our DFT code, with the learned potential PET-MAD choosing the steps (108 atoms): 394 s on 16 vCPUs (Intel Xeon).", "rev-vdW-DF2 force constants of an adsorbate by finite differences in our DFT code, 3 runs (108 atoms): 537 to 724 s each on 16 vCPUs (Intel Xeon)."]}